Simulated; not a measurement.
{"formula": "NaC2O3N2H3", "space_group": "P2_1/m", "property": "spin–orbit splittings at the band edges", "method": {"name": "r²SCAN with spin–orbit coupling", "program": "dft", "known_error": "In our tests on 11 semiconductors with no atom heavier than tellurium, r²SCAN's split-off energies were typically 5% under the measured ones (in Carrier and Wei, arXiv:cond-mat/0403409), while its gaps are usually too narrow, and its spin splittings have had only one test against measurement (Sakano et al., arXiv:1205.3005)."}, "notes": ["The bands, and so the gap, were made self-consistent with spin–orbit coupling, with no atom moved.", "The crystal has an inversion, which with time reversal keeps every level twofold, so no band's spins are split.", "The remaining notes are on the crystal's structure and ground state.", "The gap in r²SCAN is typically 20 to 30% too narrow, by our tests."], "values": {"r²SCAN_gap_without_the_coupling_eV": 2.32, "r²SCAN_gap_with_the_coupling_eV": 2.32, "valence_top_at": "Γ", "conduction_bottom_at": "Γ", "valence_spin_splitting_meV": 0, "valence_spin_splitting_coefficient_α_eV_Å": 0, "conduction_spin_splitting_meV": 0, "conduction_spin_splitting_coefficient_α_eV_Å": 0}, "structure": {"cell": {"a": 4.983, "b": 6.316, "c": 7.29, "beta": 107.07}, "sites": [["Na", "2a", 0, 0, 0], ["C", "2e", 0.2262, 0.25, 0.44], ["C", "2e", 0.4515, 0.25, 0.6116], ["O", "2e", 0.1673, 0.25, 0.809], ["O", "2e", 0.5348, 0.25, 0.2719], ["O", "2e", 0.6276, 0.25, 0.935], ["N", "2e", 0.2541, 0.25, 0.2685], ["N", "2e", 0.4093, 0.25, 0.7826], ["H", "2e", 0.011, 0.25, 0.4447], ["H", "2e", 0.5339, 0.25, 0.1355], ["H", "2e", 0.6684, 0.25, 0.6138]], "relaxed_in": "r²SCAN", "starting_structure": "a measured one from the Crystallography Open Database"}, "ground_state": {"method": "r²SCAN", "program": "dft", "energy_above_hull_meV_per_atom": 579, "magnetic_order": "none"}, "notes_on_the_results": {"notes": ["Without the coupling, neither edge is a threefold level that lies clear of the other bands, so no split-off energy is given."]}, "run_times": {"this_property": ["r²SCAN+SOC single point with band energies (22 atoms, 48 k-points, with a search for the band edges over many further k-points): 12 s on 16 vCPUs (AMD EPYC)."]}}